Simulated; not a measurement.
{"formula": "ScZr3Al8", "space_group": "R3m", "property": "relaxed structure and formation energy", "method": {"name": "r²SCAN", "program": "dft", "known_error": "On alloys and other crystals with few anions or none in our tests, it missed measured formation enthalpies by 0.05 eV per atom and volumes by 1.5% on average. Its competing phases and elements may have used one too. Put on one zero, their energies agreed within 0.13 meV per atom in nine of ten, but about one magnetic run in fifty ended in another state."}, "notes": ["A learned potential took the relaxation's first steps, and DFT finished it. No distortion of lower symmetry was looked for, except any that an order of spins or orbitals brings, so the crystal may be unstable against one.", "The hull is built from a list of measured and predicted phases of these elements, in the same method. Most of those were relaxed by a learned potential and then loosely by DFT, which in a few left the potential's cell as it was.", "In our tests the cohesive energies of 22 transition metals missed by 0.4 eV per atom on average, and a compound carries its elements' errors in proportion.", "The states at the Fermi level are averaged over about 0.1 eV.", "A label such as Zr1 counts that element's sites, in the structure's order.", "The formation energy is relative to hcp Sc (ferromagnetic in r²SCAN, unlike the real metal; the moments lower that metal by about 40 meV per Sc atom), ω-Zr (lower in r²SCAN than its usual form) and fcc Al.", "Our list of phases has no other structure of this formula, so none was compared."], "caution": "Some of these results are doubtful; see the notes after them.", "structure": {"cell": {"a": 5.312, "c": 26.015}, "sites": [["Sc", "3a", 0, 0, 0], ["Zr", "3a", 0, 0, 0.1251], ["Zr", "3a", 0, 0, 0.4998], ["Zr", "3a", 0, 0, 0.6245], ["Al", "3a", 0, 0, 0.3123], ["Al", "3a", 0, 0, 0.8122], ["Al", "9b", 0.1666, 0.8334, 0.3959], ["Al", "9b", 0.167, 0.833, 0.8953]], "relaxed_in": "r²SCAN", "before_relaxation": {"source": "a calculated one from the Alexandria database", "space_group": "R3m", "cell": {"a": 5.331, "c": 26.088}, "sites": [["Sc", "3a", 0, 0, 0], ["Zr", "3a", 0, 0, 0.1248], ["Zr", "3a", 0, 0, 0.4997], ["Zr", "3a", 0, 0, 0.6242], ["Al", "3a", 0, 0, 0.3121], ["Al", "3a", 0, 0, 0.812], ["Al", "9b", 0.1666, 0.8334, 0.3957], ["Al", "9b", 0.1669, 0.8331, 0.8951]]}}, "values": {"formation_energy_eV_per_atom": -0.584, "energy_above_hull_meV_per_atom": 4, "cohesive_energy_eV_per_atom": 4.74, "band_gap_eV": 0.0, "states_at_fermi_level_per_eV_per_atom": 0.42, "unenhanced_sommerfeld_coefficient_mJ_per_K2_per_mol_of_atoms": 1.0, "density_g_per_cm3": 4.19, "volume_Å3_per_atom": 17.66, "magnetic_order": "ferromagnetic", "kind_of_order_is_decided_in_this_method": false, "net_moment_μB_per_formula_unit": 0.35, "dimensions_of_bonding": 3, "is_polar": true, "nearest_neighbours_Å": {"Al–Al": 2.65, "Zr–Al": 3.1, "Sc–Al": 3.12}, "neighbours": {"Sc": "12 Al (9 at 3.12 and 3 at 3.13 Å) and 4 Zr at 3.26 Å", "Zr1": "12 Al (3 at 3.10 and 9 at 3.11 Å), 3 Zr at 3.25 Å and 1 Sc at 3.26 Å", "Zr2": "12 Al (9 at 3.11 and 3 at 3.12 Å) and 4 Zr (1 at 3.24 and 3 at 3.25 Å)", "Zr3": "12 Al (6 at 3.11, 3 at 3.12 and 3 at 3.13 Å), 1 Zr at 3.24 Å and 3 Sc at 3.26 Å", "Al1": "6 Al at 2.66 Å, 3 Sc at 3.12 Å and 3 Zr at 3.12 Å [icosahedron]", "Al2": "6 Al at 2.65 Å and 6 Zr (3 at 3.11 and 3 at 3.12 Å) [icosahedron]", "Al3": "6 Al (1 at 2.65 and 5 at 2.66 Å), 4 Zr (3 at 3.11 and 1 at 3.13 Å) and 2 Sc at 3.12 Å [icosahedron]", "Al4": "6 Al (3 at 2.65 and 3 at 2.66 Å), 5 Zr (1 at 3.10 and 4 at 3.11 Å) and 1 Sc at 3.13 Å [icosahedron]"}, "lowest_mixture_of_other_formulas": [{"formula": "ZrAl2", "space_group": "P6_3/mmc", "share_of_atoms": 0.667, "formation_energy_eV_per_atom": -0.607, "structure_is_from": "the Materials Project"}, {"formula": "Sc3ZrAl8", "space_group": "R3m", "share_of_atoms": 0.333, "formation_energy_eV_per_atom": -0.55, "structure_is_from": "Alexandria"}], "energy_above_that_mixture_meV_per_atom": 4}, "notes_on_the_results": {"notes": ["The relaxed crystal is itself among the listed phases, one from Alexandria.", "The magnetic order is undecided, since the lowest states are too close to rank with confidence. DFT often gives a metal weak moments that the real one lacks, so this one's may not be real."]}, "run_times": {"relaxation_and_ground_state": ["The learned potential PET-MAD, first guess at the structure, which DFT may not use (12 atoms): 12 s on 4 vCPUs (AMD EPYC).", "r²SCAN single point, 7 runs (12 atoms): from 10 s (196 k-points, light settings) to 35 s (196 k-points, spin-polarised, light settings) on 4 vCPUs (AMD EPYC), summing to 2.4 min.", "r²SCAN single point, 5 runs (spin-polarised): from 21 s (12 atoms, 500 k-points) to 59 s (24 atoms, 98 k-points, light settings) on 16 vCPUs (AMD EPYC), summing to 3.0 min.", "r²SCAN relaxation (12 atoms, 196 k-points, spin-polarised, 5 steps): 17 s on 16 vCPUs (AMD EPYC).", "r²SCAN single point with band energies (12 atoms, 500 k-points, bands at 150 k-points, spin-polarised): 33 s on 16 vCPUs (AMD EPYC).", "Together these used 72 vCPU-minutes."]}}